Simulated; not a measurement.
{"formula": "La3AsTe6", "space_group": "Cmc2_1", "property": "spin–orbit splittings at the band edges", "method": {"name": "r²SCAN with spin–orbit coupling", "program": "dft", "known_error": "In our tests on 11 semiconductors with no atom heavier than tellurium, r²SCAN's split-off energies were typically 5% under the measured ones (in Carrier and Wei, arXiv:cond-mat/0403409), while its gaps are usually too narrow, and its spin splittings have had only one test against measurement (Sakano et al., arXiv:1205.3005)."}, "notes": ["The bands, and so the gap, were made self-consistent with spin–orbit coupling, with no atom moved.", "Coordinates of k are in the reciprocal axes of the conventional cell.", "The remaining notes are on the crystal's structure and ground state.", "Without spin–orbit coupling, a narrow gap in r²SCAN+rVV10 of a compound of Sb, Te, Hg or Tl can be too wide as well as too narrow."], "caution": "The crystal's structure or ground state is in some doubt; see the notes after the results.", "values": {"r²SCAN_gap_without_the_coupling_eV": 0.83, "r²SCAN_gap_with_the_coupling_eV": 0.74, "valence_top_at": "near k = (0.1, 0, 0.15)", "conduction_bottom_at": "near k = (0, 1, 0.13)", "valence_spin_splitting_meV": 47, "valence_spin_splitting_coefficient_α_eV_Å": 0.35, "conduction_spin_splitting_meV": 0}, "structure": {"cell": {"a": 12.329, "b": 15.305, "c": 7.655}, "sites": [["La", "4a", 0, 0.0986, 0], ["La", "8b", 0.1804, 0.4017, 0.1098], ["As", "4a", 0, 0.3186, 0.6358], ["Te", "4a", 0, 0.2674, 0.2751], ["Te", "4a", 0, 0.4818, 0.8456], ["Te", "8b", 0.163, 0.2427, 0.8055], ["Te", "8b", 0.1633, 0.0344, 0.3048]], "relaxed_in": "r²SCAN+rVV10", "starting_structure": "a guess, made by putting other elements into a known structure and scaling its cell"}, "ground_state": {"method": "r²SCAN+rVV10", "program": "dft", "energy_above_hull_meV_per_atom": 156, "magnetic_order": "none"}, "notes_on_the_results": {"notes": ["Without the coupling, neither edge is a threefold level that lies clear of the other bands, so no split-off energy is given.", "Spins at the valence edge: the band's two branches lie 47 meV apart. The edge lies 0.131 Å⁻¹ from Γ, where time reversal makes them meet, and 4.0 meV higher than the band there. Near Γ they part by 2αk, with a linear coefficient α of 0.35 eV Å along [1 0 0], 0.12 along [0 1 0], and next to nothing at right angles to both. The edge's offset is partly in a direction with less splitting, and parts the levels only as 0.053 Å⁻¹ would at the largest α. The spins keep mostly to one axis, along [0 1 0]. Their component along it makes up 92% of their squared length, with each direction of k weighted by its splitting squared. Rashba's pattern makes up 77% of the spins' squared length, with the same weights.", "Spins at the conduction edge: the band's two branches lie within 1 meV of each other. The edge lies 0.103 Å⁻¹ from the zone-boundary point k = (0, 1, 0), where time reversal makes them meet, and 10 meV lower than the band there. That is more than the splitting, so the edge has been moved by something else, and no linear coefficient describes it.", "The remaining notes are on the crystal's structure and ground state.", "The crystal's relaxation moved far from the starting structure."]}, "run_times": {"this_property": ["r²SCAN single point, 2 runs (20 atoms): 36 s (3×3×3 k-mesh) and 61 s (54 k-points) on 4 vCPUs (AMD EPYC).", "r²SCAN single point with band energies, 4 runs (20 atoms, 36 k-points): from 17 s (bands at 7 k-points) to 52 s (bands at 57 k-points) on 16 vCPUs (AMD EPYC), summing to 2.1 min.", "r²SCAN+SOC single point with band energies (20 atoms, 24 k-points, with a search for the band edges over many further k-points): 4.8 min on 16 vCPUs (AMD EPYC).", "Together these used 2.0 vCPU-hours."]}}